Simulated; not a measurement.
{"formula": "Rb3Sm2ErS6", "space_group": "C2/m", "property": "refractive index and optical absorption", "method": {"name": "r²SCAN+rVV10 by independent particles, moved to HSE06's gap, without excitons, local fields, phonons or spin–orbit coupling", "program": "our DFT code", "known_error": "We have no test with 4f electrons held in the core, and in our tests on 54 other crystals with direct gaps over 1.2 eV, it missed the refractive index measured below the gap by 3% on average."}, "notes": ["The 4f electrons of Sm and Er are held in the core, so every transition from or to them is missing, and the real crystal can absorb light below these onsets.", "The onsets share the error of HSE06's gap. In our tests on six semiconductors with 4f electrons in the core, HSE06's gap was narrower than the measured one, mostly an edge of absorption, by 0.35 eV on average and by up to 0.6.", "Coordinates of k are in the reciprocal axes of the conventional cell.", "The remaining notes are on the crystal's structure and ground state.", "Sm and Er are calculated as trivalent, with their 4f electrons held in the core, so those moments and levels are left out. Their PAW files are pslibrary's, regenerated with an added f projector that was set by agreement with VASP.", "Sm's empty 4f level may really lie below the conduction band, and narrow the gap.", "The gap in r²SCAN+rVV10 is usually too narrow, unless a real 4f level lies inside it."], "values": {"refractive_index_at_long_wavelengths": 2.16, "electronic_permittivity": 4.65, "refractive_index_at_589_nm": 2.26, "refractive_index_at_589_nm_by_polarisation": {"perpendicular to the ab plane": 2.18, "along b": 2.3, "along a": 2.3}, "birefringence_at_long_wavelengths": 0.095, "birefringence_at_589_nm": 0.12, "abbe_number": 15, "onset_of_direct_absorption_at_1_per_μm_eV": 3.74, "onset_above_band_gap_eV": 0.58, "onset_of_direct_absorption_at_10_per_μm_eV": 3.83, "direct_absorption_at_589_nm_per_μm": 0, "efficiency_of_an_ideal_solar_cell_0.5_μm_thick_by_direct_absorption_percent": 0.4}, "structure": {"cell": {"a": 7.081, "b": 12.265, "c": 7.973, "beta": 107.23}, "sites": [["Rb", "2a", 0, 0, 0], ["Rb", "4g", 0, 0.3319, 0], ["Sm", "4h", 0, 0.1666, 0.5], ["Er", "2d", 0, 0.5, 0.5], ["S", "4i", 0.2398, 0, 0.6959], ["S", "8j", 0.228, 0.3372, 0.6956]], "relaxed_in": "r²SCAN+rVV10", "starting_structure": "a calculated one from the Alexandria database"}, "ground_state": {"method": "r²SCAN+rVV10", "program": "our DFT code", "energy_above_hull_meV_per_atom": 3, "magnetic_order_without_4f_moments": "none"}, "notes_on_the_results": {"notes": ["Every transition is moved up by 0.63 eV, which makes the least direct gap 3.52 eV, as in HSE06. The band gap in HSE06 is 3.16 eV, and without phonons nothing is absorbed between the two.", "The transition across r²SCAN+rVV10's least direct gap, at a point near k = (0.5, 0.36, −0.47), is forbidden or nearly so: its Kane energy 2|p|²/m is under 0.01 eV. The first transition at that point whose mean Kane energy is 1 eV or more lies 0.29 eV higher.", "The polarisations' onsets lie close together: their spread, from where one reaches 1 per μm to where all do, is 0.01 eV.", "Up to 11 eV, the mean ε₂, smoothed by 0.1 eV, has peaks of 6.5 at 4.5 eV, 7.7 at 7.0 eV and 3.4 at 10.0 eV.", "Sunlight (AM1.5G) offers 1.2 mA/cm² above the band gap of 3.16 eV, of which a film 500 nm thick on a mirror, with no reflection at its front, absorbs 0.2 by direct transitions. With only the radiative loss of a perfect absorber with that gap, a film's efficiency would be 0.4%. With so indirect a gap a real film also absorbs with a phonon's help, as silicon does, and could be far more efficient."]}, "run_times": {"this_property": ["Our DFT code, HSE06 single point with band energies (12 atoms, 30 k-points, bands at 5 k-points): 3.3 min on 16 vCPUs (Intel Xeon).", "Our DFT code, r²SCAN+rVV10 single point with independent-particle optics (12 atoms, 60 k-points, 30-point k-mesh for the optics, 123 bands, k·p interpolation between the k-points): 98 s on 4 vCPUs (Intel Xeon).", "Our DFT code, r²SCAN+rVV10 single point with independent-particle optics (12 atoms, 60 k-points, 1 k-point for the optics, 41 empty bands): 44 s on 4 vCPUs (Intel Xeon).", "Together these used 62 vCPU-minutes."]}}